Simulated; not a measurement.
{"formula": "Tl2BiInBr6", "space_group": "R3", "property": "band gap under pressure", "method": {"name": "r²SCAN+rVV10, from cells of slightly less and more volume with the shape and atoms relaxed, at 0 K", "program": "dft", "known_error": "In our tests of r²SCAN on nine mostly stiff crystals without moments, the gap's dE/d ln V was on average 1.0 eV from the measured one and its dE/dP 7 meV per GPa, though a soft crystal's error per GPa can be many times that."}, "notes": ["The slopes leave out spin–orbit coupling, which can change them.", "The remaining notes are on the crystal's structure and ground state.", "Without spin–orbit coupling, the gap in r²SCAN+rVV10 of a compound of Pb, Bi or Po can be far wider than the real one, as it is in PbTe and Bi₂Te₃.", "With spin–orbit coupling a gap in r²SCAN+rVV10 is usually too narrow, so it needn't be nearer the real one than the gap without."], "caution": "The crystal's structure or ground state is in some doubt; see the notes after the results.", "structure": {"cell": {"a": 8.368, "c": 17.529}, "sites": [["Tl", "3a", 0, 0, 0], ["Tl", "3a", 0, 0, 0.4725], ["Bi", "3a", 0, 0, 0.7185], ["In", "3a", 0, 0, 0.2388], ["Br", "9b", 0, 0.399, 0.4653], ["Br", "9b", 0.0768, 0.6802, 0.2847]], "relaxed_in": "r²SCAN+rVV10", "starting_structure": "a calculated one from the Alexandria database"}, "values": {"gap_slope_with_pressure_meV_per_GPa": null, "gap_slope_with_log_volume_eV": null, "least_direct_gap_slope_with_log_volume_eV": null, "hydrostatic_bulk_modulus_GPa": null}, "ground_state": {"method": "r²SCAN+rVV10", "program": "dft", "energy_above_hull_meV_per_atom": 83, "band_gap_eV": 2.14, "band_gap_with_spin_orbit_eV": 1.23, "magnetic_order": "none"}, "notes_on_the_results": {"notes": ["Under pressure the stress doesn't follow the strain smoothly, as happens near a transition, so the numbers that follow may be far off, and don't count as results. With 2% less and more volume (steps of 0.02 in ln V), and the shape and atoms relaxed, the pressure changes by +0.18 and −0.07 GPa, which is a bulk modulus of 6.1 GPa. Each 1% of volume changes a by −0.10% and c by 1.21%. The r²SCAN+rVV10 gap changes by −39 meV when squeezed and by −3 meV when stretched. Those make no single slope. The squeezed side alone gives a dE/d ln V of 1.96 eV and the stretched side −0.17, and neither counts as a result. The least direct gap changes by +69 meV when squeezed and by −109 meV when stretched. Those make no single slope. The squeezed side alone gives a dE/d ln V of −3.44 eV and the stretched side −5.46, and neither counts as a result.", "The remaining notes are on the crystal's structure and ground state.", "The crystal's relaxation moved far from the starting structure."]}, "run_times": {"this_property": ["r²SCAN+rVV10 relaxation in a fixed cell, 7 runs (10 atoms, 5×5×5 k-mesh): from 8 s (4 steps) to 27 s (5 steps) on 16 vCPUs, summing to 1.8 min.", "r²SCAN+rVV10 single point with band energies, 3 runs (10 atoms, 3×3×3 k-mesh, bands at 17 k-points): 7 s each on 4 vCPUs (AMD EPYC), summing to 21 s.", "Together these used 30 vCPU-minutes."]}}